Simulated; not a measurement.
{"formula": "Rb3Ba2US6", "space_group": "C2/m", "property": "orbital make-up of the electronic states", "method": {"name": "r²SCAN+rVV10, with Löwdin's projections of the states", "program": "our DFT code", "known_error": "In our tests on 61 crystals, our DFT code and VASP agreed within 0.05 eV on a centre and 1 point on a share nine times in ten, but another choice of orbitals often changes a share by 10 to 60% of itself, and typically moves a centre by 0.1 eV, or by 0.3 for an early metal's d and 0.7 for a metal's p."}, "notes": ["Our DFT code projects the states on free atoms' orbitals, made orthogonal by Löwdin's method, and our own script averages over energy, so counts and shares are approximate.", "A shell's centre is the mean energy of the middle 80% of its filled states, over all its element's atoms, and its marks are the means around their 10% and 90% points. Its count includes its share of the bonds, so a formally empty shell has one too.", "Energies are from the valence-band top, and states are counted down to −12 eV, or −17 for Rb 4p, Ba 5p, U 6d and S 3p. A shell may have gaps between its marks, so its centre is a mean and needn't be a level. Weight in a distant band can pull a mark far out, and the centre too.", "In reality the 5f states of U are much changed by spin–orbit coupling and by correlation, which are left out, so their figures are only a rough guide.", "The shares of the highest filled and the lowest empty state are means over any states that are degenerate with them. Those within 0.3 eV can differ, since a flatter band nearby can outweigh that state.", "The rest of the states lies in shells that aren't named, such as most elements' outer s, or in no orbital, as between the atoms. Most metals' empty p shells aren't projected on, so their neighbours' counts and shares take in part of that weight.", "The empty d shell of Ba is projected on for the shares, and not for the counts.", "The d shells of Ba and U are wide enough to take in part of the neighbours' states, so their weight in the filled states can be too high.", "These states are calculated without spin–orbit coupling, which would split Ba 5p and Rb 4p.", "The remaining notes are on the crystal's structure and ground state.", "A partly filled 5f shell has several states in r²SCAN, and a calculation can end in one that is up to 0.1 eV per atom above the lowest, with another gap and another ranking of the magnetic orders.", "The ground state's moments on uranium are the spins alone, without the orbital moments that spin–orbit coupling brings. The real moments on uranium, and their order, may be quite different, or they may vanish.", "r²SCAN puts the filled 5f levels of uranium too high and the empty ones too low, so the real gap may be much wider than r²SCAN's.", "With spin–orbit coupling a gap in r²SCAN+rVV10 is usually too narrow, so it needn't be nearer the real one than the gap without.", "r²SCAN+rVV10 can choose the wrong magnetic order, or give one to a crystal that really has none."], "caution": "The crystal's structure or ground state is in some doubt; see the notes after the results.", "structure": {"cell": {"a": 7.648, "b": 13.206, "c": 7.937, "beta": 108.85}, "sites": [["Rb", "2a", 0, 0, 0], ["Rb", "4g", 0, 0.328, 0], ["Ba", "4h", 0, 0.1662, 0.5], ["U", "2d", 0, 0.5, 0.5], ["S", "4i", 0.283, 0, 0.7022], ["S", "8j", 0.211, 0.3564, 0.7021]], "relaxed_in": "r²SCAN+rVV10", "starting_structure": "a calculated one from the Alexandria database"}, "values": {"filled_shells": {"Rb 4p": {"electrons_per_atom": 6.0, "centre_eV": -10.58, "lower_mark_eV": -11.1, "upper_mark_eV": -10.2}, "Ba 5p": {"electrons_per_atom": 6.0, "centre_eV": -12.08, "lower_mark_eV": -12.7, "upper_mark_eV": -10.7}, "U 6d": {"electrons_per_atom": 2.7, "centre_eV": null, "lower_mark_eV": null, "upper_mark_eV": -1.9}, "U 5f": {"electrons_per_atom": 2.8, "centre_eV": -0.79, "lower_mark_eV": -1.5, "upper_mark_eV": 0.0}, "S 3p": {"electrons_per_atom": 5.0, "centre_eV": -1.56, "lower_mark_eV": -2.5, "upper_mark_eV": -0.8}}, "shares_within_0.3_eV_of_the_valence_band_top_percent": {"U 5f": 99}, "shares_within_0.3_eV_of_the_conduction_band_bottom_percent": {"U 5f": 69, "S 3p": 21, "Ba 5d": 4, "the rest": 6}, "shares_of_the_highest_filled_state_percent": {"U 5f": 100}, "shares_of_the_lowest_empty_state_percent": {"U 5f": 73, "S 3p": 11, "the rest": 15}, "other_spins_edge_below_the_valence_band_top_eV": 0.56, "other_spins_edge_above_the_conduction_band_bottom_eV": 0.48, "top_and_bottom_have_opposite_spins": false}, "ground_state": {"method": "r²SCAN+rVV10", "program": "our DFT code", "energy_above_hull_meV_per_atom": 0, "magnetic_order": "ferromagnetic", "kind_of_order_is_decided_in_this_method": false}, "notes_on_the_results": {"notes": ["Part of U 6d lies far down, among the s bands, which pull its lower mark down to −11.8 eV, and can pull its centre too, which comes out at −3.95 eV, so neither is given as a value.", "The highest energy at which Rb 4p holds most of the states is −9.91 eV, and the next band begins 7.05 eV above that. The highest energy at which Ba 5p holds most of the states is −11.91 eV, with no empty range between that and the next filled states.", "The remaining notes are on the crystal's structure and ground state.", "The magnetic order is undecided, since the lowest states are too close to rank with confidence. The spins lie 7.6 Å or more apart and hardly couple, so they would be paramagnetic at all but the lowest temperatures."]}, "run_times": {"this_property": ["Our DFT code, r²SCAN+rVV10 single point with density of states, 2 runs (12 atoms, 4×4×4 k-mesh, 648-point k-mesh for the density of states, spin-polarised): 65 to 67 s each on 16 vCPUs (AMD EPYC).", "Of these, the runs added for the analysis of the shells (methods run: r²SCAN+rVV10) used 17 vCPU-minutes.", "Of these, the runs added for the analysis of the band edges (methods run: r²SCAN+rVV10) used 18 vCPU-minutes.", "A calculation may also rest on runs that weren't added for it."]}}